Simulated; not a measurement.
{"formula": "SmNbO4", "space_group": "C2/c", "property": "lattice thermal conductivity", "of": {"temperature_K": 300}, "method": {"name": "the phonons' Boltzmann equation with three-phonon, four-phonon and isotope scattering, and wave-like tunnelling between branches, on forces from r²SCAN", "program": "Our DFT code, phono3py 4.13 and FourPhonon 1.3, with our own scripts for the force constants", "known_error": "In our test of r²SCAN near 300 K on 44 crystals that are bonded in three dimensions, it lay typically 13% above single crystals' measured values and 50% above polycrystals', and one in ten was off by a factor of 2."}, "notes": ["The crystal is taken as perfectly ordered, and any mixing of its elements on one kind of site, as in a solid solution, would usually lower the conductivity, and greatly if their masses differ widely.", "The conductivity is a mean over directions, for the perfect lattice as it is at 0 K, whether or not that survives to this temperature.", "The force constants were fitted to the forces in 118 randomly displaced supercells, with Born charges found by perturbation theory in our DFT code with r²SCAN.", "The strongest bonds set the cubic forces' share, which says little of a loosely held atom.", "The carriers' medians are weighted by the heat that each mode carries, and that of the free path needn't be the product of the other two. These medians follow whichever modes still carry the heat, so more scattering can raise them.", "Branches are counted from the lowest at each wavevector.", "The phonons' mesh has 770 wavevectors, and a listed mode's share of the heat is that of all its equivalent wavevectors together. The modes nearest Γ also stand for the longer waves that the mesh misses, so their shares, and those of the lowest frequencies, depend on the mesh.", "Tunnelling between branches is in the conductivity, and is left out of the shares of the heat and of the medians.", "The 4f levels of Sm, which scatter phonons and hold heat in a real crystal, are left out.", "An element's sites are numbered in the order in which the structure lists them.", "Wavevectors q are in the reciprocal axes of the conventional cell.", "Our tests of these vibrations against measurement had no crystal with a partly filled 4f shell in the core.", "The remaining notes are on the crystal's structure and ground state.", "Sm is calculated as trivalent, with its 4f electrons held in the core, so their moment and levels are left out. Its PAW file is pslibrary's, regenerated with an added f projector that was set by agreement with VASP.", "Sm's empty 4f level may really lie below the conduction band, and narrow the gap.", "The gap in r²SCAN is usually too narrow, unless a real 4f level lies inside it."], "values": {"conductivity_W_per_m_K": 4.1, "conductivity_by_axis_W_per_m_K": {"a": 4.4, "b": 3.4, "c": 4.5}, "isotopically_pure_conductivity_W_per_m_K": 4.1, "conductivity_in_100_nm_grains_W_per_m_K": 3.2, "conductivity_by_axis_within_one_100_nm_grain_W_per_m_K": {"a": 3.4, "b": 2.7, "c": 3.7}, "frequency_below_which_heat_is_carried_in_100_nm_grains_cm-1": {"50%": 87, "90%": 365}, "percent_of_heat_by_the_lowest_three_branches_in_100_nm_grains": 60, "lattice_thermal_diffusivity_mm2_per_s": 1.7, "isochoric_heat_capacity_MJ_per_m3_K": 2.45, "heat_carriers": {"median_free_path_nm": 15, "median_speed_km_per_s": 2.9, "median_lifetime_ps": 4.5, "percent_of_heat_capacity_that_carries_half_the_heat": 1.2}, "frequency_below_which_heat_is_carried_cm-1": {"50%": 69, "90%": 301}, "percent_of_heat_by_frequency_cm-1": {"0 to 50": 29, "50 to 100": 37, "100 to 150": 13, "150 to 200": 6, "200 to 250": 3, "250 to 300": 2, "300 to 350": 2, "350 to 400": 3, "400 to 450": 1, "over 450": 4}, "percent_of_heat_by_branch": {"1": 16, "2": 30, "3": 24, "4": 2, "5": 2, "6": 3, "7 to 36": 23}, "modes_that_carry_the_most_heat": [{"branch": 3, "at": "q = (1/7, 0, 0)", "equivalent_wavevectors": 2, "frequency_cm-1": 56, "speed_km_per_s": 6.2, "lifetime_ps": 26, "percent_of_heat": 3.6}, {"branch": 2, "at": "q = (1/7, 0, −1/11)", "equivalent_wavevectors": 2, "frequency_cm-1": 27, "speed_km_per_s": 3.8, "lifetime_ps": 57, "percent_of_heat": 2.8}, {"branch": 3, "at": "q = (0, 1/5, 0)", "equivalent_wavevectors": 2, "frequency_cm-1": 34, "speed_km_per_s": 5.6, "lifetime_ps": 27, "percent_of_heat": 2.5}, {"branch": 3, "at": "q = (1/7, 1/5, 0)", "equivalent_wavevectors": 4, "frequency_cm-1": 62, "speed_km_per_s": 5.7, "lifetime_ps": 13, "percent_of_heat": 2.5}, {"branch": 3, "at": "q = (0, 0, 1/11)", "equivalent_wavevectors": 2, "frequency_cm-1": 50, "speed_km_per_s": 6.2, "lifetime_ps": 16, "percent_of_heat": 2.4}, {"branch": 2, "at": "q = (1/7, 1/5, −1/11)", "equivalent_wavevectors": 4, "frequency_cm-1": 32, "speed_km_per_s": 3.5, "lifetime_ps": 29, "percent_of_heat": 2.0}, {"branch": 2, "at": "q = (0, 0, 1/11)", "equivalent_wavevectors": 2, "frequency_cm-1": 24, "speed_km_per_s": 3.8, "lifetime_ps": 33, "percent_of_heat": 1.9}, {"branch": 3, "at": "q = (0, 1/5, 1/11)", "equivalent_wavevectors": 4, "frequency_cm-1": 58, "speed_km_per_s": 5.6, "lifetime_ps": 9.4, "percent_of_heat": 1.8}], "heat_capacity_weighted_anharmonic_linewidth_percent_of_frequency": 2.6, "cubic_forces_at_classical_thermal_displacements_percent_of_harmonic": 14, "four_phonon_percent_of_heat_carrying_phonons_scattering": 12, "tunnelling_percent_of_conductivity": 10}, "structure": {"cell": {"a": 7.204, "b": 11.203, "c": 5.151, "beta": 131.66}, "sites": [["Sm", "4e", 0, 0.1285, 0.25], ["Nb", "4e", 0, 0.6075, 0.25], ["O", "8f", 0.1553, 0.2916, 0.6604], ["O", "8f", 0.2437, 0.4671, 0.1927]], "relaxed_in": "r²SCAN", "starting_structure": "a calculated one from the Materials Project"}, "ground_state": {"method": "r²SCAN", "program": "our DFT code", "energy_above_hull_meV_per_atom": 0, "magnetic_order_without_4f_moments": "none"}, "notes_on_the_results": {"notes": ["The conductivity would be 14% higher without four-phonon scattering, and 1% lower in the relaxation-time approximation.", "Our own correction for the longest sound waves, which phono3py's mesh samples poorly, gives 12% of the conductivity.", "The grains' walls are taken to scatter every phonon. The conductivity in grains includes 0.39 W/(m K) of tunnelling, which was calculated again with the walls' scattering added to the modes' widths. The values by axis within one grain include tunnelling.", "Tunnelling isn't calculated again for the mean values without four-phonon scattering and with one isotope of each element, but is held at 0.39 W/(m K).", "By the fitted force constants, the lowest optical mode at Γ is 117 cm⁻¹, moving the atoms mostly along b, with 49% of its kinetic energy on Nb, 32% on Sm and 19% on O (13% on O2); and the lowest mode of the waves that double the cell, at q = (1/2, 1/2, 0), is 60 cm⁻¹, with 51% of its kinetic energy on Sm, 26% on Nb and 23% on O (17% on O2). A mode can be low because its atoms are heavy, so these shares needn't show which atom is held most loosely.", "A separate calculation of its harmonic spectrum, by frozen waves, found no imaginary mode at its own wavevectors."]}, "run_times": {"this_property": ["Drawing of randomly displaced supercells: 2 s on 4 vCPUs (AMD EPYC).", "Our DFT code, r²SCAN single point, 88 runs: from 10 s (36 atoms, 4 k-points) to 37 s (48 atoms, 2×2×2 k-mesh) on 4 vCPUs, summing to 34 min.", "Our DFT code, r²SCAN single point, 34 runs: from 9 s (60 atoms, 6 k-points) to 25 s (60 atoms, 12 k-points) on 16 vCPUs (AMD EPYC), summing to 7.4 min.", "Our DFT code, r²SCAN DFPT permittivity and Born charges with their ground state (12 atoms, 60 k-points, 72-point k-mesh for the field's response in a reduced basis, 192-point k-mesh for the sum of the electric susceptibility): 92 s on 16 vCPUs (AMD EPYC).", "phono3py and FourPhonon, phonon Boltzmann transport with three-phonon scattering and randomly sampled four-phonon processes, after a fit of force constants to given forces (12 atoms, 770 three-phonon q-points): 5.5 min on 16 vCPUs (AMD EPYC).", "Together these used 6.1 vCPU-hours."]}}